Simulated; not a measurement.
{"formula": "CaInAs", "space_group": "P4/nmm", "property": "electric field gradients and quadrupole couplings", "method": {"name": "r²SCAN+rVV10", "program": "dft", "known_error": "In our tests on 74 crystals, 83 quadrupole couplings of various elements lay typically 10% from the measured ones, and within 25% four times in five, though small ones can be far off."}, "notes": ["The gradients are for atoms at rest. Vzz is the tensor's principal value of largest size. A coupling is the size of eQVzz/h, for the isotope's tabulated quadrupole moment Q (Stone, IAEA, INDC(NDS)-0833, 2021).", "Spin–orbit coupling is left out, which can move the gradients at and beside In. In our tests it moved some heavy elements' by next to nothing, and Bi's in Bi₂Se₃ by over half."], "caution": "Some of these results are doubtful; see the notes after them.", "values": {"sites": {"Ca": {"Vzz_1e21_V_per_m2": 3.51, "asymmetry": 0.0, "isotope": "43Ca", "quadrupole_coupling_size_MHz": 3.46, "highest_NQR_line_MHz": 0.742}, "In": {"Vzz_1e21_V_per_m2": -20.9, "asymmetry": 0.0, "isotope": "115In", "quadrupole_coupling_size_MHz": 390, "highest_NQR_line_MHz": 65.0}, "As": {"Vzz_1e21_V_per_m2": 9.8, "asymmetry": 0.0, "Vzz_axis": "along c (towards a neighbouring In)", "isotope": "75As", "quadrupole_coupling_size_MHz": 73.7, "highest_NQR_line_MHz": 36.8}}}, "structure": {"origin_choice": 2, "cell": {"a": 4.184, "c": 9.183}, "sites": [["Ca", "2c", 0.25, 0.25, 0.1583], ["In", "2c", 0.25, 0.25, 0.5586], ["As", "2c", 0.25, 0.25, 0.8356]], "relaxed_in": "r²SCAN+rVV10", "starting_structure": "a calculated one from the Alexandria database"}, "ground_state": {"method": "r²SCAN+rVV10", "program": "dft", "energy_above_hull_meV_per_atom": 57, "magnetic_order": "none"}, "notes_on_the_results": {"notes": ["By Löwdin's projections, As's p orbital along the axis of Vzz holds 1.23 electrons, and the two across it 1.42 each on average. These counts move charge from anions to cations, so they compare only between sites with like neighbours, and to about 0.03 electron. In our tests an imbalance of under 0.2 electron followed the gradient poorly.", "At Ca and In, a coarser mesh of k-points may change the gradient by up to a quarter, or by 0.04 × 10²¹ V/m² where it is small."]}, "run_times": {"this_property": ["r²SCAN+rVV10 single point with electric field gradients (6 atoms, 2,352 k-points): 11 s on 16 vCPUs (AMD EPYC).", "r²SCAN+rVV10 single point with electric field gradients (6 atoms, 1,152 k-points): 22 s on 4 vCPUs (AMD EPYC).", "r²SCAN+rVV10 single point (6 atoms, 576 k-points): 16 s on 4 vCPUs (AMD EPYC).", "Together these used 5.5 vCPU-minutes."]}}